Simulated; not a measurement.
{"formula": "Li3MnV4O12", "space_group": "P1", "property": "relaxed structure and formation energy", "method": {"name": "r²SCAN+U (U = 1.7 eV on Mn and 1 eV on V)", "program": "dft", "known_error": "On oxides and halides with a U in our tests, it missed measured formation enthalpies by 0.03 eV per atom and volumes by 1% on average. Its competing phases and elements may have used any of our builds. Put on one zero, their energies agreed within 0.13 meV per atom in nine of ten, but about one magnetic run in fifty ended in another state."}, "notes": ["A learned potential took the relaxation's first steps, and DFT finished it. No distortion of lower symmetry was looked for, except any that an order of spins or orbitals brings, so the crystal may be unstable against one.", "The hull is built from a list of measured and predicted phases of these elements, in the same method. Most of those were relaxed by a learned potential and then loosely by DFT, which in a few left the potential's cell as it was.", "The energies of the metals with a U, and of O₂, F₂ and Cl₂, each have a shift that is fitted to measured formation enthalpies.", "A label such as Li1 counts that element's sites, in the structure's order.", "The formation energy is relative to bcc Li, Mn's fitted energy, V's fitted energy and O₂'s fitted energy.", "In our tests on oxides, the gap in r²SCAN with a U missed measured ones by 0.5 eV on average, and was about as often too wide as too narrow.", "r²SCAN+U can choose the wrong magnetic order, or give one to a crystal that really has none."], "caution": "Some of these results are doubtful; see the notes after them.", "structure": {"cell": {"a": 5.61, "b": 6.876, "c": 6.822, "alpha": 86.27, "beta": 74.87, "gamma": 74.89}, "sites": [["Li", "1a", 0, 0, 0], ["Li", "1a", 0.0249, 0.6672, 0.327], ["Li", "1a", 0.5284, 0.0974, 0.8804], ["Mn", "1a", 0.5104, 0.7924, 0.2068], ["V", "1a", 0.032, 0.4795, 0.8946], ["V", "1a", 0.4943, 0.2806, 0.3083], ["V", "1a", 0.5302, 0.6658, 0.7159], ["V", "1a", 0.9947, 0.1029, 0.5095], ["O", "1a", 0.1194, 0.9175, 0.3282], ["O", "1a", 0.1423, 0.2559, 0.9834], ["O", "1a", 0.2358, 0.218, 0.5152], ["O", "1a", 0.2771, 0.5607, 0.7123], ["O", "1a", 0.3925, 0.5221, 0.2287], ["O", "1a", 0.4237, 0.8438, 0.8965], ["O", "1a", 0.6097, 0.0752, 0.1443], ["O", "1a", 0.6373, 0.7569, 0.4875], ["O", "1a", 0.7419, 0.2753, 0.4429], ["O", "1a", 0.7775, 0.4786, 0.7857], ["O", "1a", 0.8941, 0.0074, 0.7386], ["O", "1a", 0.9074, 0.6514, 0.0821]], "relaxed_in": "r²SCAN+U (U = 1.7 eV on Mn and 1 eV on V)", "before_relaxation": {"source": "a calculated one from the Alexandria database", "space_group": "P1", "cell": {"a": 5.736, "b": 7.045, "c": 7.051, "alpha": 86.59, "beta": 74, "gamma": 74.62}, "sites": [["Li", "1a", 0, 0, 0], ["Li", "1a", 0.0305, 0.6603, 0.333], ["Li", "1a", 0.5284, 0.0859, 0.8995], ["Mn", "1a", 0.5154, 0.7819, 0.2229], ["V", "1a", 0.0378, 0.4711, 0.9049], ["V", "1a", 0.4989, 0.2709, 0.3191], ["V", "1a", 0.5376, 0.6582, 0.7282], ["V", "1a", 0.9961, 0.0959, 0.5204], ["O", "1a", 0.1268, 0.9056, 0.3462], ["O", "1a", 0.1454, 0.2457, 0.9875], ["O", "1a", 0.234, 0.213, 0.5215], ["O", "1a", 0.2885, 0.5489, 0.7301], ["O", "1a", 0.3994, 0.5128, 0.2429], ["O", "1a", 0.4253, 0.8361, 0.908], ["O", "1a", 0.6139, 0.063, 0.1564], ["O", "1a", 0.642, 0.7459, 0.5002], ["O", "1a", 0.745, 0.2624, 0.4515], ["O", "1a", 0.7888, 0.4764, 0.7931], ["O", "1a", 0.8915, 0.0083, 0.7501], ["O", "1a", 0.9109, 0.6396, 0.0947]]}}, "values": {"formation_energy_eV_per_atom": -2.378, "energy_above_hull_meV_per_atom": 50, "band_gap_eV": 0.32, "gap_is_direct": false, "least_direct_gap_eV": 0.39, "density_g_per_cm3": 3.19, "volume_Å3_per_atom": 12.26, "magnetic_order": "ferromagnetic", "kind_of_order_is_decided_in_this_method": true, "net_moment_μB_per_formula_unit": 6.0, "dimensions_of_bonding": 3, "is_polar": true, "nearest_neighbours_Å": {"V–O": 1.64, "Li–O": 1.93, "Mn–O": 2.1}, "neighbours": {"Li1": "6 O at 2.02 to 2.58 Å [LiO₆ octahedron, uneven bonds, angles 78 to 110°]", "Li2 and Li3": "4 O at 1.93 to 2.11 Å [LiO₄, with angles of 88 to 166°]", "Mn": "6 O at 2.10 to 2.28 Å [MnO₆ octahedron, angles 81 to 99°]", "V1, V3 and V4": "4 O at 1.64 to 1.78 Å [VO₄ tetrahedron, angles 106 to 112°]", "V2": "4 O at 1.71 to 1.86 Å [VO₄ tetrahedron, angles 102 to 123°]", "O1 and O6": "1 V at 1.67 to 1.71 Å, 2 Li (1 at 1.93 to 1.97 and 1 at 2.28 to 2.49 Å) and 1 Mn at 2.10 to 2.28 Å", "O2 and O11": "1 V at 1.64 to 1.67 Å and 2 Li at 1.98 to 2.11 Å", "O3, O4, O9 and O10": "2 V at 1.74 to 1.86 Å (131 to 139° apart)", "O5 and O8": "1 V at 1.66 to 1.71 Å, 1 Li at 2.00 to 2.11 Å and 1 Mn at 2.11 to 2.19 Å", "O7": "1 V at 1.74 Å, 2 Li at 1.96 and 2.09 Å and 1 Mn at 2.15 Å", "O12": "1 V at 1.68 Å, 2 Li at 1.97 and 2.58 Å and 1 Mn at 2.15 Å"}, "shortest_distances_of_other_pairs_Å": {"Li–Li": 2.87, "Li–Mn": 2.96, "Li–V": 3.14, "V–V": 3.28, "Mn–V": 3.38}, "lowest_mixture_of_other_formulas": [{"formula": "LiV2O5", "space_group": "Pnma", "share_of_atoms": 0.4, "formation_energy_eV_per_atom": -2.46, "structure_is_from": "the Materials Project"}, {"formula": "Li3VO4", "space_group": "Pmn2_1", "share_of_atoms": 0.267, "formation_energy_eV_per_atom": -2.5, "structure_is_from": "the Materials Project"}, {"formula": "Mn2V2O7", "space_group": "C2/m", "share_of_atoms": 0.183, "formation_energy_eV_per_atom": -2.33}, {"formula": "MnV2O6", "space_group": "C2/m", "share_of_atoms": 0.15, "formation_energy_eV_per_atom": -2.333, "structure_is_from": "the Materials Project"}], "energy_above_that_mixture_meV_per_atom": 50}, "notes_on_the_results": {"notes": ["Through its 6 O, Li1 shares edges with 3 Li and 2 Mn, and corners with 6 V. Through its 4 O, Li2 shares edges with 1 Li and 2 Mn, and corners with 4 V. Through its 4 O, Li3 shares edges with 2 Li and 1 Mn, and corners with 4 V. Through its 6 O, Mn shares edges with 5 Li, and corners with 6 V. Through their 4 O, V1 and V4 each share corners with 4 Li, 1 Mn and 2 V (V–O–V 131 to 139°). Through their 4 O, V2 and V3 each share corners with 3 Li, 2 Mn and 2 V (V–O–V 131 to 139°).", "Another structure of this formula, one from the Materials Project in space group C2, lies 5 meV per atom above the crystal, which counts as a tie, and has nearly the same volume.", "Occupations of the d shells' natural orbitals, out of 1 for each spin, with U = 1.7 eV on Mn and 1 eV on V: Mn, majority 0.99 × 3, 0.96, 0.94 and minority 0.10, 0.08, 0.03 × 3; V1, majority 0.38, 0.36, 0.33, 0.32, 0.29 and minority 0.37, 0.35, 0.31, 0.27, 0.26; V2, majority 0.93, 0.34, 0.33, 0.29, 0.23 and minority 0.29, 0.27, 0.22, 0.20, 0.14; V3, majority 0.38, 0.36, 0.34, 0.31, 0.30 and minority 0.35 × 2, 0.30, 0.28, 0.26. Other sites are left out.", "The electrons with a U may settle in several states, and this is the lowest that a search found in this cell.", "The band gap is indirect, from the zone-boundary point k = (0.5, 0, 0.5) to a point near k = (0.28, 0.43, 0.46). Both edges of the gap belong to the majority spin. The least direct gap within one spin lies at a point near k = (0.31, −0.02, 0.46). Here k is in the reciprocal axes of the conventional cell."]}, "run_times": {"relaxation_and_ground_state": ["The learned potential PET-OMat, first guess at the structure, which DFT may not use (20 atoms): 11 s on 4 vCPUs (Intel Xeon).", "r²SCAN+U single point, 28 runs (spin-polarised): from 7 s (20 atoms, 60 k-points, light settings) to 2.1 min (80 atoms, 20 k-points, light settings) on 16 vCPUs, summing to 23 min.", "r²SCAN+U single point, 2 runs (20 atoms, 24 k-points, spin-polarised, light settings): 23 to 25 s each on 4 vCPUs (Intel Xeon).", "r²SCAN+U search for the lowest filling of the orbitals, 2 runs (20 atoms, 12 k-points, spin-polarised, light settings): 32 to 77 s each on 4 vCPUs (Intel Xeon).", "r²SCAN+U relaxation (20 atoms, 80 k-points, spin-polarised, 10 steps): 1.9 min on 16 vCPUs (Intel Xeon).", "r²SCAN+U single point with band energies, 2 runs (20 atoms, 192 k-points, spin-polarised): 84 s (bands at 53 k-points) and 2.2 min (bands at 296 k-points) on 16 vCPUs (Intel Xeon).", "Together these used 7.8 vCPU-hours."]}}